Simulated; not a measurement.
{"formula": "Fe2InO4", "space_group": "C2/m", "property": "band gap", "method": {"name": "HSE06, without phonons or spin–orbit coupling", "program": "dft", "known_error": "In our tests on 44 magnetic insulators of 3d metals, HSE06 missed the measured gap, mostly an edge of absorption, by 0.7 eV on average, and was usually too wide."}, "notes": ["Those differ slightly, which adds to the error of any difference between the runs, and can by itself fail a check.", "Whether the gap is direct is judged in the zone of the magnetic cell, which is twice as large as the crystal's primitive cell and folds its bands.", "HSE06 can hold up moments and open a false gap in a compound that is really a metal, as many with one d electron or a mixed valence are.", "HSE06 with spin–orbit coupling isn't set up here for magnets.", "Spin–orbit coupling, which is left out, may change this gap.", "The remaining notes are on the crystal's structure and ground state.", "r²SCAN+U can choose the wrong magnetic order, or give one to a crystal that really has none.", "With a U, an order of the d orbitals can distort a crystal far more than it really does."], "caution": "Some of these results are doubtful; see the notes after them.", "structure": {"cell": {"a": 5.824, "b": 3.383, "c": 8.745, "beta": 101.99}, "sites": [["Fe", "4i", 0.2153, 0, 0.6455], ["In", "2a", 0, 0, 0], ["O", "4i", 0.1306, 0, 0.3872], ["O", "4i", 0.2961, 0, 0.8783]], "relaxed_in": "r²SCAN+U (U = 2.5 eV on Fe)", "starting_structure": "a calculated one from the Materials Project"}, "values": {"band_gap_eV": 0.78, "gap_type": "indirect", "least_direct_gap_eV": 0.91, "band_gap_with_spin_orbit_eV": null, "sizes_of_the_largest_moments_within_atomic_spheres_μB": {"Fe": 3.9, "O": 0.21}}, "ground_state": {"method": "r²SCAN+U", "program": "dft", "energy_above_hull_meV_per_atom": 49, "band_gap_eV": 0.0, "magnetic_order": "antiferromagnetic"}, "notes_on_the_results": {"notes": ["HSE06's state is the lower of two that were found with the d or f orbitals filled differently, by 18 meV per atom.", "The structure was relaxed as a metal's, since r²SCAN+U leaves it no gap.", "The remaining notes are on the crystal's structure and ground state.", "The crystal's relaxation began in space group R-3m with 7 atoms in the primitive cell, and didn't keep that symmetry.", "The lowest calculated mixture of competing phases rests on the fitted energy of Fe, with which that metal's compounds are usually off by 0.1 eV for each of its atoms, and seldom by over 0.3. Alloys and other metal-rich compounds of Fe are left out in r²SCAN+U, and one of them might lower the mixture.", "The crystal comes out as a metal with its U, which suits insulators: a U favours moments, and an order of charges or orbitals that would open a gap can be missed."]}, "run_times": {"this_property": ["HSE06 single point with band energies (14 atoms, 135 k-points, bands at 6 k-points, spin-polarised): 64 s on 16 vCPUs (AMD EPYC).", "PBEsol+U single point (14 atoms, 25 k-points, spin-polarised): 11 s on 4 vCPUs (AMD EPYC).", "PBEsol+U search for the lowest filling of the orbitals (14 atoms, 25 k-points, spin-polarised, light settings): 69 s on 4 vCPUs (AMD EPYC).", "PBEsol+U single point (14 atoms, 25 k-points, spin-polarised): 12 s on 4 vCPUs (AMD EPYC).", "HSE06 single point with band energies, 2 runs (14 atoms, 135 k-points, spin-polarised): 8.6 min (bands at 7 k-points) and 12 min (bands at 6 k-points) on 16 vCPUs (AMD EPYC).", "Together these used 6.0 vCPU-hours."]}}